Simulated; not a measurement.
{"formula": "Cu2MoSe4", "space_group": "P-42m", "property": "point defect", "of": {"defect": "interstitial Mo"}, "method": {"name": "r²SCAN+rVV10 supercell at one k-point, searched from several starting structures in PBEsol, corrected for its size, and set against HSE06's band edges", "program": "VASP 6.6.1, with our DFT code for the band edges and the permittivity, and pydefect 0.10.1 for the correction"}, "notes": ["Charges from +4 to −2 were calculated, in a supercell of 56 atoms whose images lie 11.0 Å apart. There, at one mean-value k-point, away from Γ, VASP relaxed 26 defect structures with PBEsol, and then, with r²SCAN+rVV10, the best at each charge that the defect held. A relaxation stops, often at its first step in the second functional, once it is predicted to gain under 4 meV more in the first or 8 meV in the second, and that gain is counted. One that runs out of steps may have up to 50 meV left. The size correction (after Kumagai and Oba) uses a static permittivity of 6.4 to 8.6 by axis.", "The remaining notes are on the crystal's structure and ground state.", "r²SCAN+rVV10 puts Cu's and Ag's filled d levels too high, so such a compound's gap is typically 0.6 to 1.1 eV too narrow, and can close."], "caution": "Some of these results are doubtful; see the notes after them.", "structure": {"cell": {"a": 5.497, "c": 5.48}, "sites": [["Cu", "2e", 0.5, 0, 0], ["Mo", "1a", 0, 0, 0], ["Se", "4n", 0.2441, 0.2441, 0.2566]], "relaxed_in": "r²SCAN+rVV10", "starting_structure": "a calculated one from the Alexandria database"}, "values": {"host_band_gap_eV": 1.35, "stable_charges": [2, 1, 0], "transition_levels": [{"charges": "+2/+1", "above_valence_band_eV": 0.17, "below_conduction_band_eV": 1.18}, {"charges": "+1/0", "above_valence_band_eV": 0.82, "below_conduction_band_eV": 0.54}], "formation_energy_with_fermi_level_at_valence_band_top_eV": {"+3": 3.29, "+2": 3.05, "+1": 3.22, "0": 4.04, "-1": 5.61, "-2": 7.43}, "formation_energy_with_fermi_level_in_mid_gap_eV": 3.9, "growth_for_these_energies": {"favours_the_defect": "most", "chemical_potentials_from_elements_at_0_K_eV": {"Mo": -1.82}, "in_equilibrium_with": ["the phases into which the crystal would decompose, in its place", "solid CuSe from our own calculations", "solid MoSe₂ from the Materials Project", "solid Cu₃Se₂ from the Materials Project"]}, "opposite_growth": {"chemical_potentials_from_elements_at_0_K_eV": {"Mo": -2.13}, "in_equilibrium_with": ["the phases into which the crystal would decompose, in its place", "solid CuSe from our own calculations", "solid MoSe₂ from the Materials Project", "solid CuSe₂ from the Materials Project"], "adds_to_formation_energy_eV": 0.32}, "unpaired_electrons": {"+2": null, "+1": 1, "0": 0}, "capture_of_a_carrier": {"charge_before": 0, "captures": "hole", "zero_phonon_line_eV": 0.82, "relaxation_energy_eV": 0.1, "mean_phonon_energy_meV": 22, "huang_rhys_factor": 4.6, "classical_barrier_to_nonradiative_capture_eV": 1.31, "emission_peak_if_radiative_eV": 0.72, "emission_width_at_300_K_eV": 0.17}}, "ground_state": {"method": "r²SCAN+rVV10", "program": "our DFT code", "energy_above_hull_meV_per_atom": 45, "magnetic_order": "none"}, "notes_on_the_results": {"notes": ["Aligned by the mean electrostatic potential, HSE06's valence-band top lies 0.35 eV below r²SCAN+rVV10's, and its conduction-band bottom 0.17 eV above r²SCAN+rVV10's, whose gap is 0.83 eV with the supercell's settings. Unless it is said below, a deep level stays put while those edges move, so its depth changes by that edge's shift.", "No negative state was found to be stable in the gap (though the crossing (0/−1) lies only 0.22 eV inside the conduction band).", "At a charge of +2, with two unpaired electrons and 68% of the atoms' spin on two Mo, it has 1 Mo at 2.41 Å, 4 Se at 2.55 to 2.67 Å and 2 Cu at 2.71 Å, and one Mo atom has moved 2.1 Å off its site. At a charge of +1, with one unpaired electron and 61% of the atoms' spin on one Mo, it has 1 Mo at 2.58 Å, 6 Se at 2.60 to 2.80 Å and 2 Cu at 2.67 Å. At a charge of 0, it has 1 Mo at 2.45 Å, 6 Se at 2.59 to 2.79 Å and 2 Cu at 2.70 Å.", "These energies put the crystal 45 meV per atom above its competing phases of other formulas, so it is taken as level with them, which narrows the chemical potentials' range or fixes them. From its element at 0 K, whatever else that would form, it costs 1.82 eV less.", "At a charge of 0 the defect can capture a hole from the valence-band top, which frees 0.82 eV. The atoms then move, by 2.5 amu^½ Å in mass-weighted distance, and give 0.10 eV to phonons, so the emission peaks at 0.72 eV. By the forces that set off that motion, the phonons' mean energy is 22 meV, and so the Huang–Rhys factor is 4.6. That makes the band 0.11 eV wide at half its height in the cold, and 0.17 eV at 300 K. The two states' parabolas cross 1.3 eV up, which is the classical barrier to capture without light. Any error in HSE06's gap passes into these energies. Stiff modes rule the phonons' mean energy, so the Huang–Rhys factor is a lower bound. This isn't the light of a transition within Mo's own d or f shells, which wasn't calculated. In our tests in GaN, this method's emission peaks were 0.15 to 0.9 eV too low.", "Where Mo has a partly filled d or f shell, its levels are less sure, since r²SCAN misplaces such a shell. The spin isn't settled, since with no unpaired electrons the charge of +2 lies only about 0.05 eV higher than with two. That near the valence-band top, and at so high a charge, (+2/+1) may not lie in the gap at all, given the error of the correction for the cell's size.", "These numbers aren't settled, and are only for information. With the Fermi level at the valence-band top, the formation energy came out at 4.38 eV at a charge of +4.", "At a charge of +3, −1 and −2, where it isn't stable, the last carriers may be the band's own, which only so small a cell holds near the defect. The size correction reaches 2.5 eV, so the energy at a charge of +3 is less sure. The level (+2/+1) lies inside r²SCAN's own valence band, and would leave the gap if it moved with that edge to HSE06's. Each charge's spin was chosen at a k-point that splits degenerate levels, and in PBEsol unless another came close there, so a higher one may be the true one. Only its likeliest places were calculated, so a lower one may have been missed. Only the nearest neighbours are listed, so longer bonds may be left out.", "The remaining notes are on the crystal's structure and ground state.", "Another structure of this formula, one built by analogy with a form of Cu₂WSe₄, in space group I-42m, lies 8 meV per atom below the crystal."], "on_the_method": {"known_error": "This sort of defect wasn't checked systematically, but donors' levels deeper than 0.1 eV were 0.4 eV from measured ones on average, and anion vacancies' 0.6 eV; formation energies were 0.5 eV off for Schottky and Frenkel pairs, nearly all in halides, and a like calculation of neutral oxygen vacancies was 0.8 eV off."}}, "run_times": {"this_property": ["Our DFT code, r²SCAN single point, 2 runs (7 atoms): 7 s (54 k-points) and 14 s (250 k-points) on 4 vCPUs (AMD EPYC).", "Our DFT code, r²SCAN single point with band energies, 4 runs (7 atoms): from 11 s (108 k-points, bands at 4 k-points) to 22 s (128 k-points, bands at 99 k-points) on 4 vCPUs, summing to 61 s.", "Our DFT code, HSE06 single point with band energies (7 atoms, 5×5×5 k-mesh, bands at 6 k-points): 60 s on 16 vCPUs (AMD EPYC).", "Our DFT code, r²SCAN DFPT Γ-point phonons, permittivity and Born charges with their ground state (7 atoms, 128 k-points, further k-points of its own for the field's response): 34 s on 16 vCPUs (AMD EPYC).", "pydefect, finite-size charge corrections, 35 runs: 2 to 3 s each on 4 vCPUs, summing to 79 s.", "Its runs, timed or not, include those on the perfect crystal, and any on an element, but not those behind its hull of competing phases."]}}